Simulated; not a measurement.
{"material": "amorphous SiO₂/largely crystalline HfO₂ with an oxide layer of 75% Tl and 25% Ti", "family": "dipole layers between amorphous silica and largely crystalline hafnia", "design": {"dopant": "Tl", "codopant": "Ti", "share": 25}, "added_cations_1e14_per_cm2": {"Ti": 1.81, "Tl": 5.44}, "method": "Learned potentials made this structure. NEP89 quenched the two films, and PET-MAD relaxed them, and then, with every mass set to 25 u, melted the middle of the stack at 5000 K, held it at 3200 K for 4.5 ps, cooled it to 1400 K in 9 ps and then to 100 K, and relaxed it. r²SCAN at 500 eV (PAW, Γ point, dipole correction) then relaxed it for up to 12 steps, towards 0.12 eV/Å. Atoms tagged 0 stayed where the potentials put them, and those tagged 2 moved as one body. The undoped stacks' and crystalline oxides' values were calculated beforehand in the DFT code, with the same PAW files. A threshold shift is the vacuum step of a blank, which is the same stack with a layer of HfO₂, less this stack's.", "check_against_measurements": "This method missed its check: for six elements, differences between mean shifts were 0.32 V off, where 0.25 was allowed and predicting no change gives 0.44. That supports a large change's direction, and not its size. The other quantities are unchecked. Measured with Ti alone, in other stacks: about +0.25 V for 1 nm of its oxide (Maeng et al., Applied Physics Letters 96, 082905, 2010). No measured shift was compared for Tl.", "limits": "There is no silicon channel, gate metal or fixed charge, and the layer was put at the interface by hand. The potentials have no explicit long-range electrostatics. PET-MAD's energies favour large dipoles more than r²SCAN's do, so it probably exaggerates differences between layers. The slab's free faces can set its gap. The melt's height is fixed by an assumed volume for each oxide, which the added thickness mostly repeats.", "note": "This is one small glass. Its step scatters from glass to glass by 0.6 to 1.2 V, depending on the layer, so only the mean of many is a prediction. A state's shares are as the DFT code divides it among the atoms, and another division would give other shares.", "zero_of_the_shifts": "The blank only adds HfO₂ to HfO₂, which should shift nothing, yet its vacuum step lies 0.26 ± 0.05 V from that of the stack with no layer, for an unknown cause. So the zero of these shifts is unsure by about that much, and those from the blank were mostly more negative than the measured ones.", "threshold_shift_of_all_cells_V": {"mean": -0.962, "standard_error": 0.072, "cells": 125, "mean_from_the_stack_with_no_layer": -0.69}, "r2SCAN": {"vacuum_step_hafnia_less_silica_eV": -0.46, "slab_gap_eV": 2.627, "highest_filled_state_shares": {"Si": 0.02, "O": 0.64, "Hf": 0.01, "Ti": 0.01, "Tl": 0.32}, "lowest_empty_state_shares": {"Si": 0.0, "O": 0.2, "Hf": 0.04, "Ti": 0.74, "Tl": 0.02}, "threshold_shift_V": -0.788, "largest_force_left_eV_per_angstrom": 0.103, "dopants": {"Ti": {"effective_coordination_number": 4.76, "oxygen_bond_angstrom": 1.9, "share_of_its_oxygens_on_Si": 0.0, "share_of_its_oxygens_on_Hf": 0.9}, "Tl": {"effective_coordination_number": 3.22, "oxygen_bond_angstrom": 2.606, "share_of_its_oxygens_on_Si": 0.36, "share_of_its_oxygens_on_Hf": 0.57}}, "Si_O_Si_bridges": 46, "oxygens_on_one_Si": 4, "O_O_bonds": 0}, "structure_from_the_learned_potentials": {"cell_angstrom": [10.5, 10.5, 29.0], "elements": "Si O O O O O O Si O Si O O Si O Si Si O O O O O O O Si O Si Si Si O Si O O Si O Si O O O Si Si O O O O O O Si Si O O O O O O Si Si O O O O O Si Si O O O O Si O Si O Si Hf O O Hf O O Hf Hf Hf O O Hf O O Hf O O O O O O Hf Hf O O Hf O O O O O O O O Hf O O Hf O O Hf Hf O O Hf O O O O O O Hf O Hf O O O Hf O O O Hf Hf Hf Hf O O O O O Hf Hf Ti Tl Ti O O Tl Tl O O O Tl Tl O O Tl", "tags": "111010101010111010011001010101100011111010010110000111001101001101000001211112221112221121212212111211121112221221221211222121111212212121212222111111111111111", "positions_angstrom": [[7.082, 3.767, 11.683], [2.068, 10.28, 11.089], [5.53, 4.28, 11.59], [4.388, 4.452, 6.093], [4.408, 6.072, 10.033], [7.135, 4.186, 6.026], [2.288, 2.105, 11.962], [8.097, 5.47, 6.402], [9.474, 6.06, 10.461], [2.338, 1.19, 5.838], [6.351, 1.302, 9.812], [5.652, 2.505, 7.471], [5.646, 6.296, 9.035], [7.054, 6.516, 9.818], [9.662, 3.869, 13.272], [0.326, 8.301, 8.463], [8.427, 8.044, 11.967], [5.387, 7.601, 8.071], [7.51, 8.94, 7.004], [6.995, 10.172, 11.796], [3.221, 8.083, 11.516], [2.685, 3.723, 7.806], [7.8, 0.941, 7.595], [1.525, 3.341, 11.187], [9.202, 10.196, 5.449], [6.163, 0.96, 11.364], [0.176, 9.542, 5.78], [4.176, 5.162, 11.364], [9.549, 5.746, 5.701], [3.1, 1.027, 11.053], [9.413, 2.423, 13.969], [5.148, 8.707, 5.809], [6.307, 1.23, 8.242], [0.181, 9.492, 7.394], [1.89, 8.676, 10.9], [6.849, 2.21, 12.128], [9.567, 8.419, 9.482], [4.055, 6.034, 12.725], [8.248, 5.419, 9.574], [5.132, 10.328, 6.065], [8.132, 4.385, 12.764], [1.743, 5.409, 5.865], [5.978, 4.854, 8.307], [2.732, 4.448, 11.143], [0.517, 6.892, 7.672], [3.366, 1.634, 9.557], [4.231, 7.673, 12.733], [0.481, 6.482, 6.098], [0.49, 7.967, 5.313], [2.345, 2.781, 5.38], [3.814, 0.568, 5.52], [5.754, 7.914, 12.185], [1.702, 8.43, 9.315], [0.165, 3.708, 11.939], [2.765, 4.144, 6.235], [6.256, 7.944, 6.74], [7.812, 3.996, 10.24], [3.898, 8.312, 14.13], [8.501, 5.274, 7.977], [4.572, 0.73, 11.683], [6.557, 0.323, 5.403], [7.849, 10.387, 6.333], [7.071, 8.751, 12.583], [0.533, 8.026, 11.589], [1.267, 0.123, 5.208], [1.155, 2.833, 9.66], [5.297, 0.058, 7.691], [2.272, 2.344, 8.551], [1.971, 1.234, 7.421], [5.749, 4.013, 6.917], [7.004, 6.656, 6.122], [9.579, 7.626, 10.912], [10.037, 2.18, 23.357], [1.862, 5.479, 18.163], [7.232, 0.497, 20.019], [0.516, 5.648, 19.657], [9.942, 0.442, 19.91], [3.639, 3.929, 23.783], [2.196, 7.428, 22.262], [4.787, 5.677, 23.349], [3.252, 3.921, 18.607], [8.002, 0.354, 16.37], [7.19, 7.322, 20.048], [10.035, 5.679, 23.365], [6.037, 5.678, 21.765], [6.079, 0.427, 23.731], [0.545, 2.202, 19.703], [2.088, 7.676, 16.544], [8.887, 7.431, 23.792], [4.722, 7.562, 19.541], [8.89, 0.436, 23.791], [1.962, 0.563, 20.098], [8.888, 3.928, 23.787], [4.786, 9.175, 23.355], [0.693, 9.278, 19.61], [0.786, 9.173, 21.78], [8.063, 7.478, 16.418], [7.041, 9.158, 16.232], [7.159, 5.389, 18.233], [0.83, 3.931, 23.73], [9.841, 3.907, 20.101], [0.624, 9.658, 14.895], [9.714, 2.398, 18.105], [3.314, 9.176, 21.968], [7.786, 9.136, 18.343], [1.945, 2.307, 18.215], [3.041, 7.211, 18.312], [8.566, 2.181, 21.968], [0.83, 0.43, 23.73], [7.452, 7.43, 22.258], [10.494, 9.842, 17.715], [3.639, 7.428, 23.782], [10.038, 9.179, 23.367], [5.752, 5.7, 19.634], [8.565, 9.182, 21.98], [3.311, 5.678, 21.966], [8.596, 0.615, 18.332], [0.793, 2.178, 21.774], [4.468, 2.315, 18.06], [4.679, 3.936, 20.019], [0.785, 5.682, 21.778], [3.318, 2.177, 21.973], [6.08, 3.934, 23.73], [5.864, 2.173, 19.627], [3.639, 0.426, 23.786], [5.994, 9.193, 19.467], [1.913, 3.937, 20.171], [2.69, 0.246, 16.442], [1.941, 7.278, 20.074], [7.453, 0.431, 22.263], [10.03, 7.536, 19.459], [8.564, 5.681, 21.977], [6.079, 7.424, 23.726], [8.389, 7.049, 18.325], [7.45, 3.931, 22.258], [3.2, 0.658, 18.359], [4.786, 2.178, 23.362], [5.417, 9.272, 17.422], [6.04, 2.184, 21.779], [7.215, 3.883, 20.178], [0.829, 7.43, 23.74], [6.04, 9.174, 21.773], [2.201, 3.927, 22.257], [2.202, 0.427, 22.259], [1.369, 9.416, 16.42], [9.75, 7.244, 14.503], [8.499, 3.879, 18.756], [9.602, 5.369, 18.14], [4.353, 5.574, 18.04], [4.35, 0.07, 14.691], [7.203, 2.462, 15.245], [7.152, 8.997, 14.168], [4.757, 0.336, 19.658], [2.443, 9.209, 18.522], [10.047, 0.258, 12.966], [0.774, 2.557, 15.688], [10.359, 4.871, 14.296], [7.303, 2.351, 18.204], [2.377, 5.756, 14.996]]}, "structure_after_r2SCAN": {"cell_angstrom": [10.5, 10.5, 29.0], "elements": "Si O O O O O O Si O Si O O Si O Si Si O O O O O O O Si O Si Si Si O Si O O Si O Si O O O Si Si O O O O O O Si Si O O O O O O Si Si O O O O O Si Si O O O O Si O Si O Si Hf O O Hf O O Hf Hf Hf O O Hf O O Hf O O O O O O Hf Hf O O Hf O O O O O O O O Hf O O Hf O O Hf Hf O O Hf O O O O O O Hf O Hf O O O Hf O O O Hf Hf Hf Hf O O O O O Hf Hf Ti Tl Ti O O Tl Tl O O O Tl Tl O O Tl", "tags": "111010101010111010011001010101100011111010010110000111001101001101000001211112221112221121212212111211121112221221221211222121111212212121212222111111111111111", "positions_angstrom": [[7.115, 3.76, 11.685], [2.113, 10.27, 11.078], [5.563, 4.274, 11.587], [4.388, 4.452, 6.093], [4.431, 6.064, 10.036], [7.135, 4.186, 6.026], [2.293, 2.097, 11.952], [8.097, 5.47, 6.402], [9.499, 6.059, 10.45], [2.338, 1.19, 5.838], [6.367, 1.289, 9.812], [5.652, 2.505, 7.471], [5.658, 6.296, 9.033], [7.068, 6.519, 9.808], [9.705, 3.936, 13.275], [0.326, 8.301, 8.463], [8.466, 8.03, 11.971], [5.387, 7.601, 8.071], [7.51, 8.94, 7.004], [7.007, 10.157, 11.802], [3.276, 8.067, 11.46], [2.685, 3.723, 7.806], [7.8, 0.941, 7.595], [1.541, 3.34, 11.179], [9.202, 10.196, 5.449], [6.191, 0.955, 11.368], [0.176, 9.542, 5.78], [4.202, 5.142, 11.356], [9.549, 5.746, 5.701], [3.122, 1.031, 11.046], [9.499, 2.511, 14.025], [5.148, 8.707, 5.809], [6.307, 1.23, 8.242], [0.181, 9.492, 7.394], [1.932, 8.67, 10.876], [6.892, 2.201, 12.12], [9.574, 8.419, 9.484], [4.068, 6.02, 12.71], [8.263, 5.421, 9.577], [5.132, 10.328, 6.065], [8.158, 4.392, 12.755], [1.743, 5.409, 5.865], [5.978, 4.854, 8.307], [2.766, 4.424, 11.116], [0.517, 6.892, 7.672], [3.378, 1.642, 9.549], [4.252, 7.656, 12.707], [0.481, 6.482, 6.098], [0.49, 7.967, 5.313], [2.345, 2.781, 5.38], [3.814, 0.568, 5.52], [5.801, 7.902, 12.243], [1.714, 8.441, 9.293], [0.19, 3.724, 11.931], [2.765, 4.144, 6.235], [6.256, 7.944, 6.74], [7.83, 3.995, 10.233], [3.855, 8.293, 14.089], [8.501, 5.274, 7.977], [4.596, 0.748, 11.677], [6.557, 0.323, 5.403], [7.849, 10.387, 6.333], [7.125, 8.746, 12.601], [0.573, 8.022, 11.565], [1.267, 0.123, 5.208], [1.154, 2.824, 9.655], [5.297, 0.058, 7.691], [2.272, 2.344, 8.551], [1.971, 1.234, 7.421], [5.749, 4.013, 6.917], [7.004, 6.656, 6.122], [9.612, 7.622, 10.91], [10.397, 2.342, 23.341], [2.232, 5.658, 18.142], [7.584, 0.663, 20.008], [0.892, 5.814, 19.643], [10.292, 0.604, 19.89], [3.999, 4.091, 23.768], [2.556, 7.59, 22.246], [5.147, 5.839, 23.334], [3.621, 4.095, 18.591], [8.269, 0.49, 16.361], [7.548, 7.482, 20.041], [10.395, 5.842, 23.35], [6.397, 5.84, 21.749], [6.439, 0.589, 23.715], [0.899, 2.364, 19.684], [2.37, 7.856, 16.563], [9.247, 7.593, 23.776], [5.066, 7.715, 19.579], [9.25, 0.598, 23.776], [2.316, 0.743, 20.083], [9.248, 4.09, 23.771], [5.146, 9.337, 23.34], [1.043, 9.443, 19.607], [1.146, 9.335, 21.764], [8.474, 7.65, 16.418], [7.355, 9.266, 16.24], [7.524, 5.563, 18.223], [1.19, 4.093, 23.714], [10.199, 4.064, 20.08], [0.914, 9.945, 14.906], [10.068, 2.545, 18.082], [3.674, 9.338, 21.952], [8.106, 9.293, 18.343], [2.294, 2.488, 18.189], [3.407, 7.399, 18.302], [8.926, 2.343, 21.952], [1.19, 0.592, 23.714], [7.812, 7.592, 22.242], [10.812, 9.995, 17.712], [3.999, 7.59, 23.767], [10.398, 9.341, 23.351], [6.111, 5.864, 19.625], [8.925, 9.344, 21.965], [3.671, 5.84, 21.951], [8.93, 0.766, 18.316], [1.153, 2.341, 21.759], [4.827, 2.481, 18.049], [5.038, 4.1, 20.004], [1.145, 5.844, 21.762], [3.678, 2.339, 21.958], [6.44, 4.096, 23.714], [6.222, 2.332, 19.612], [3.999, 0.588, 23.77], [6.333, 9.334, 19.474], [2.274, 4.107, 20.15], [3.011, 0.41, 16.439], [2.304, 7.437, 20.058], [7.813, 0.593, 22.248], [10.391, 7.705, 19.46], [8.924, 5.843, 21.961], [6.439, 7.586, 23.71], [8.758, 7.212, 18.326], [7.81, 4.093, 22.242], [3.54, 0.834, 18.347], [5.146, 2.34, 23.347], [5.723, 9.299, 17.404], [6.4, 2.346, 21.764], [7.576, 4.045, 20.157], [1.189, 7.592, 23.724], [6.4, 9.336, 21.757], [2.561, 4.09, 22.242], [2.562, 0.589, 22.243], [1.663, 9.597, 16.411], [10.046, 7.378, 14.458], [8.864, 4.045, 18.743], [9.973, 5.538, 18.138], [4.721, 5.753, 18.033], [4.563, -0.009, 14.653], [7.341, 2.642, 15.382], [7.277, 9.003, 14.181], [5.119, 0.486, 19.607], [2.79, 9.384, 18.532], [10.125, 0.374, 13.012], [0.997, 2.672, 15.68], [10.391, 5.003, 14.225], [7.652, 2.513, 18.186], [2.566, 5.912, 15.096]]}, "run_times": ["melt and quench of 2 cells with the learned potential PET-MAD, 64 runs (159 atoms): 1,997 to 5,311 s each on 4 vCPUs (AMD EPYC, Intel Xeon).", "r²SCAN relaxation, 125 runs (159 atoms): 112 to 1,273 s each on 16 vCPUs (AMD EPYC, Intel Xeon).", "HSE06 single point, 4 runs (159 atoms): 459 to 720 s each on 16 vCPUs (AMD EPYC)."]}